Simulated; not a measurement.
{"formula": "Sr2NiMoO6", "space_group": "I4/m", "property": "refractive index and optical absorption", "method": {"name": "r²SCAN+U by independent particles, moved to HSE06's gap, without excitons, local fields, phonons or spin–orbit coupling", "program": "dft", "known_error": "We have no test on magnets, and in our tests on 54 other crystals with direct gaps over 1.2 eV, it missed the refractive index measured below the gap by 3% on average."}, "notes": ["In a magnet one shift for all transitions is crude, and those within an ion's own shell, which colour many such crystals, are missing.", "The onsets share the error of HSE06's gap. In our tests on 44 magnetic insulators of 3d metals, HSE06 missed the measured gap, mostly an edge of absorption, by 0.7 eV on average, and was usually too wide.", "The remaining notes are on the crystal's structure and ground state.", "In our tests on oxides of divalent Mn or Ni, the gap in r²SCAN with a U was mostly too narrow, by up to 1.8 eV.", "r²SCAN+U can choose the wrong magnetic order, or give one to a crystal that really has none."], "caution": "Some of these results are doubtful; see the notes after them.", "values": {"refractive_index_at_long_wavelengths": 2.26, "electronic_permittivity": 5.11, "refractive_index_at_589_nm": 2.37, "refractive_index_at_589_nm_by_polarisation": {"across c": 2.37, "along c": 2.36}, "birefringence_at_long_wavelengths": 0.003, "birefringence_at_589_nm": 0.009, "abbe_number": 15, "onset_of_direct_absorption_at_1_per_μm_eV": 3.64, "onset_above_band_gap_eV": 0.19, "onset_of_direct_absorption_at_10_per_μm_eV": 3.83, "direct_absorption_at_589_nm_per_μm": 0, "efficiency_of_an_ideal_solar_cell_0.5_μm_thick_by_direct_absorption_percent": 0.7}, "structure": {"cell": {"a": 5.541, "c": 7.948}, "sites": [["Sr", "4d", 0, 0.5, 0.25], ["Ni", "2a", 0, 0, 0], ["Mo", "2b", 0, 0, 0.5], ["O", "4e", 0, 0, 0.2589], ["O", "8h", 0.2228, 0.2949, 0]], "relaxed_in": "r²SCAN+U (U = 2.4 eV on Ni and 2.7 eV on Mo)", "starting_structure": "a measured one from the Crystallography Open Database"}, "ground_state": {"method": "r²SCAN+U", "program": "dft", "energy_above_hull_meV_per_atom": 0, "magnetic_order": "antiferromagnetic"}, "notes_on_the_results": {"notes": ["Every transition is moved up by 0.86 eV, which makes the least direct gap 3.45 eV, as in HSE06. That is also its band gap.", "The transition across r²SCAN+U's least direct gap is forbidden or nearly so: its Kane energy 2|p|²/m is under 0.01 eV. The first transition at that point whose mean Kane energy is 1 eV or more lies 1.13 eV higher.", "Some polarisation reaches 1 per μm at 3.61 eV, and at 3.72 eV all of them do, a spread of 0.11 eV. By axis, it is first reached at 3.63 eV across c and 3.68 eV along c.", "Up to 10 eV, the mean ε₂, smoothed, has a peak of 9.0 at 5.1 eV.", "The order of its spins splits polarisations that the given structure makes alike, so the spread of the onsets is unsure, and the birefringence may owe something to that order."]}, "run_times": {"this_property": ["HSE06 single point with band energies (20 atoms, 32 k-points, bands at 1 k-point, spin-polarised): 4.9 min on 16 vCPUs (Intel Xeon).", "r²SCAN+U single point with independent-particle optics, 2 runs (20 atoms, 256 k-points, spin-polarised): 2.1 min (1 k-point for the optics, 71 empty bands) and 23 min (96 empty bands) on 16 vCPUs.", "Together these used 8.0 vCPU-hours."]}}